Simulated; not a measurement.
{"material": "amorphous SiO₂/largely crystalline HfO₂ with an oxide layer of 75% Sr and 25% Ga", "family": "dipole layers between amorphous silica and largely crystalline hafnia", "design": {"dopant": "Sr", "codopant": "Ga", "share": 25}, "added_cations_1e14_per_cm2": {"Ga": 1.81, "Sr": 5.44}, "method": "Learned potentials made this structure. NEP89 quenched the two films, and PET-MAD relaxed them, and then, with every mass set to 25 u, melted the middle of the stack at 5000 K, held it at 3200 K for 4.5 ps, cooled it to 1400 K in 9 ps and then to 100 K, and relaxed it. r²SCAN at 500 eV (PAW, Γ point, dipole correction) then relaxed it for up to 12 steps, towards 0.12 eV/Å. Atoms tagged 0 stayed where the potentials put them, and those tagged 2 moved as one body. The undoped stacks' and crystalline oxides' values were calculated beforehand in the DFT code, with the same PAW files. A threshold shift is the vacuum step of a blank, which is the same stack with a layer of HfO₂, less this stack's.", "check_against_measurements": "This method missed its check: for six elements, differences between mean shifts were 0.32 V off, where 0.25 was allowed and predicting no change gives 0.44. That supports a large change's direction, and not its size. The other quantities are unchecked. No measured shift was compared for Ga. Measured with Sr alone, in other stacks: the most negative of five caps of unknown dose (Kirsch et al., Applied Physics Letters, 2008), whose shifts were 0.25 to 0.6 V in size (Sivasubramani et al., VLSI Symposium 2007).", "limits": "There is no silicon channel, gate metal or fixed charge, and the layer was put at the interface by hand. The potentials have no explicit long-range electrostatics. PET-MAD's energies favour large dipoles more than r²SCAN's do, so it probably exaggerates differences between layers. The slab's free faces can set its gap. The melt's height is fixed by an assumed volume for each oxide, which the added thickness mostly repeats.", "note": "This is one small glass. Its step scatters from glass to glass by 0.6 to 1.2 V, depending on the layer, so only the mean of many is a prediction. A state's shares are as the DFT code divides it among the atoms, and another division would give other shares.", "zero_of_the_shifts": "The blank only adds HfO₂ to HfO₂, which should shift nothing, yet its vacuum step lies 0.26 ± 0.05 V from that of the stack with no layer, for an unknown cause. So the zero of these shifts is unsure by about that much, and those from the blank were mostly more negative than the measured ones.", "threshold_shift_of_all_cells_V": {"mean": -0.777, "standard_error": 0.074, "cells": 128, "mean_from_the_stack_with_no_layer": -0.512}, "r2SCAN": {"vacuum_step_hafnia_less_silica_eV": -0.167, "slab_gap_eV": 3.87, "highest_filled_state_shares": {"O": 0.95, "Si": 0.0, "Hf": 0.04, "Sr": 0.01, "Ga": 0.0}, "lowest_empty_state_shares": {"O": 0.67, "Si": 0.24, "Hf": 0.02, "Sr": 0.05, "Ga": 0.01}, "threshold_shift_V": -0.808, "largest_force_left_eV_per_angstrom": 0.094, "dopants": {"Ga": {"effective_coordination_number": 3.98, "oxygen_bond_angstrom": 1.857, "share_of_its_oxygens_on_Si": 0.25, "share_of_its_oxygens_on_Hf": 0.62}, "Sr": {"effective_coordination_number": 4.89, "oxygen_bond_angstrom": 2.521, "share_of_its_oxygens_on_Si": 0.38, "share_of_its_oxygens_on_Hf": 0.67}}, "Si_O_Si_bridges": 44, "oxygens_on_one_Si": 8, "O_O_bonds": 0}, "structure_from_the_learned_potentials": {"cell_angstrom": [10.5, 10.5, 29.0], "elements": "O O O O O O Si O Si Si Si O O O O O Si Si Si O O O O O O Si Si Si O O O Si O O O O Si O O O O Si O O O O Si Si O O Si Si O O Si O O O O O Si Si Si Si O O O Si O O O Si O O Hf O O Hf O Hf O O O Hf O Hf O O O O Hf O Hf Hf Hf Hf O O O O O O Hf O O O Hf O Hf O O O O Hf O O Hf Hf O O O Hf O O Hf O Hf O O O Hf Hf O O O Hf Hf O O O O Hf O O O O O O O Sr Sr O O Ga Sr O Sr Sr Sr Ga O", "tags": "10111001101101000101001001100010000101111001000010001111001111100101010121112212222122111221211121121122211112112222121221122112211122122111222111111111111111111", "positions_angstrom": [[7.939, 2.655, 9.749], [5.072, 6.774, 6.455], [5.011, 6.966, 10.171], [7.718, 1.65, 12.18], [0.689, 8.376, 11.961], [7.881, 7.636, 6.118], [1.552, 8.604, 6.46], [5.68, 2.807, 11.082], [4.607, 5.452, 9.541], [4.148, 9.952, 6.293], [8.125, 0.144, 11.645], [6.562, 6.928, 12.846], [2.979, 3.093, 6.362], [7.371, 9.457, 16.717], [3.766, 5.393, 8.185], [9.77, 1.144, 8.549], [4.413, 2.364, 6.594], [7.165, 8.235, 13.504], [8.202, 1.289, 8.953], [4.997, 4.318, 13.11], [1.189, 4.68, 7.944], [5.832, 3.13, 6.286], [1.694, 0.42, 12.081], [2.469, 7.542, 7.325], [9.342, 5.638, 5.396], [0.793, 6.759, 11.662], [3.26, 0.892, 11.857], [9.357, 4.074, 5.843], [6.7, 7.83, 8.309], [0.802, 9.751, 7.324], [1.042, 6.504, 10.024], [0.252, 5.694, 8.805], [4.373, 0.968, 5.745], [9.897, 6.681, 7.804], [2.63, 5.498, 5.862], [7.892, 4.314, 11.688], [3.447, 0.871, 8.747], [6.184, 5.203, 9.128], [0.67, 9.842, 9.877], [3.205, 2.526, 12.012], [9.822, 6.077, 12.004], [7.42, 2.819, 6.565], [1.883, 1.278, 8.563], [3.894, 4.656, 10.728], [0.444, 3.66, 5.755], [4.423, 2.023, 8.182], [1.805, 4.212, 6.487], [0.62, 0.262, 8.563], [5.983, 8.874, 14.462], [3.784, 10.035, 7.885], [9.432, 7.019, 6.264], [6.34, 7.835, 6.732], [4.127, 0.276, 13.044], [7.882, 6.733, 10.401], [6.553, 6.781, 9.521], [1.843, 6.239, 12.729], [8.34, 2.939, 5.157], [7.462, 1.465, 7.499], [8.43, 7.861, 14.443], [3.708, 0.548, 10.327], [4.451, 3.564, 11.844], [8.788, 5.478, 10.919], [5.879, 9.435, 15.982], [3.541, 6.37, 6.91], [8.438, 3.956, 7.241], [7.818, 0.101, 10.018], [2.795, 9.296, 5.587], [7.276, 2.874, 11.185], [5.598, 9.187, 6.167], [7.438, 9.425, 12.393], [0.24, 7.899, 5.721], [0.586, 9.894, 11.476], [7.762, 3.167, 21.825], [10.31, 1.136, 15.836], [2.041, 3.017, 19.815], [2.319, 10.058, 15.326], [7.761, 10.168, 21.825], [3.923, 1.414, 22.322], [1.082, 7.656, 19.414], [1.258, 6.663, 23.417], [7.805, 1.416, 23.782], [10.29, 6.665, 22.023], [10.289, 3.164, 22.025], [4.89, 6.444, 16.84], [2.552, 4.913, 23.793], [1.258, 3.163, 23.417], [6.542, 2.125, 18.702], [4.845, 8.52, 16.812], [6.511, 4.6, 19.687], [7.805, 4.915, 23.78], [6.512, 3.162, 23.412], [6.552, 8.82, 19.719], [9.175, 4.914, 22.309], [4.965, 3.416, 18.99], [2.92, 6.584, 19.531], [8.148, 9.987, 19.647], [0.112, 1.413, 23.838], [1.174, 4.241, 15.82], [9.716, 0.105, 11.952], [5.366, 1.412, 23.843], [3.904, 1.867, 20.077], [3.727, 4.713, 20.178], [1.258, 10.162, 23.418], [0.111, 4.914, 23.839], [2.512, 6.666, 21.836], [10.372, 8.474, 16.22], [10.213, 6.24, 19.072], [0.992, 1.39, 20.028], [3.146, 3.947, 16.192], [10.288, 10.163, 22.026], [2.021, 10.068, 18.249], [9.952, 6.016, 17.007], [5.036, 10.163, 22.03], [6.512, 6.662, 23.411], [2.553, 1.416, 23.794], [5.365, 8.412, 23.843], [6.796, 6.752, 19.823], [9.175, 1.414, 22.31], [8.708, 1.368, 20.235], [2.51, 3.168, 21.834], [7.763, 6.667, 21.824], [8.071, 3.221, 19.606], [2.869, 6.292, 17.543], [2.553, 8.415, 23.791], [3.925, 8.413, 22.32], [9.826, 10.189, 18.396], [0.815, 9.899, 19.769], [5.365, 4.913, 23.842], [7.804, 8.414, 23.779], [8.242, 7.065, 18.522], [0.8, 10.16, 16.599], [8.499, 7.652, 16.471], [0.111, 8.412, 23.839], [5.036, 3.163, 22.03], [9.139, 3.336, 17.936], [6.512, 10.162, 23.412], [9.176, 8.413, 22.309], [9.048, 5.012, 20.219], [2.969, 3.068, 18.017], [6.83, 6.473, 16.179], [5.037, 6.662, 22.028], [3.923, 4.913, 22.321], [2.51, 10.169, 21.835], [1.177, 4.91, 19.44], [3.798, 5.752, 15.227], [3.132, 2.364, 15.043], [5.079, 6.618, 18.863], [5.287, 0.456, 15.908], [9.634, 4.868, 9.683], [0.662, 2.431, 14.109], [1.459, 6.773, 15.413], [3.63, 8.315, 20.258], [9.386, 8.624, 20.299], [9.905, 4.203, 16.485], [4.202, 6.64, 12.833], [5.024, 4.289, 17.131], [4.413, 10.084, 18.927], [7.133, 4.996, 14.179], [8.044, 1.618, 16.44], [3.726, 0.621, 14.842], [8.923, 3.603, 15.074]]}, "structure_after_r2SCAN": {"cell_angstrom": [10.5, 10.5, 29.0], "elements": "O O O O O O Si O Si Si Si O O O O O Si Si Si O O O O O O Si Si Si O O O Si O O O O Si O O O O Si O O O O Si Si O O Si Si O O Si O O O O O Si Si Si Si O O O Si O O O Si O O Hf O O Hf O Hf O O O Hf O Hf O O O O Hf O Hf Hf Hf Hf O O O O O O Hf O O O Hf O Hf O O O O Hf O O Hf Hf O O O Hf O O Hf O Hf O O O Hf Hf O O O Hf Hf O O O O Hf O O O O O O O Sr Sr O O Ga Sr O Sr Sr Sr Ga O", "tags": "10111001101101000101001001100010000101111001000010001111001111100101010121112212222122111221211121121122211112112222121221122112211122122111222111111111111111111", "positions_angstrom": [[7.942, 2.651, 9.748], [5.072, 6.774, 6.455], [5.024, 6.96, 10.145], [7.66, 1.616, 12.153], [0.61, 8.378, 11.947], [7.881, 7.636, 6.118], [1.552, 8.604, 6.46], [5.66, 2.818, 11.036], [4.62, 5.448, 9.531], [4.148, 9.952, 6.293], [8.117, 0.132, 11.6], [6.572, 6.889, 12.78], [2.979, 3.093, 6.362], [7.417, 9.561, 16.56], [3.766, 5.393, 8.185], [9.77, 1.144, 8.549], [4.413, 2.364, 6.594], [7.187, 8.206, 13.413], [8.202, 1.289, 8.953], [4.958, 4.292, 13.087], [1.189, 4.68, 7.944], [5.832, 3.13, 6.286], [1.71, 0.386, 12.048], [2.469, 7.542, 7.325], [9.342, 5.638, 5.396], [0.77, 6.77, 11.642], [3.26, 0.891, 11.821], [9.357, 4.074, 5.843], [6.7, 7.83, 8.309], [0.802, 9.751, 7.324], [1.028, 6.523, 10.003], [0.252, 5.694, 8.805], [4.373, 0.968, 5.745], [9.897, 6.681, 7.804], [2.63, 5.498, 5.862], [7.884, 4.296, 11.676], [3.447, 0.871, 8.747], [6.191, 5.195, 9.1], [0.671, 9.824, 9.859], [3.161, 2.528, 11.922], [9.828, 6.044, 11.985], [7.42, 2.819, 6.565], [1.883, 1.278, 8.563], [3.885, 4.659, 10.7], [0.444, 3.66, 5.755], [4.423, 2.023, 8.182], [1.805, 4.212, 6.487], [0.62, 0.262, 8.563], [6.026, 8.91, 14.343], [3.784, 10.035, 7.885], [9.432, 7.019, 6.264], [6.34, 7.835, 6.732], [4.174, 0.328, 12.987], [7.906, 6.71, 10.368], [6.564, 6.767, 9.512], [1.853, 6.264, 12.671], [8.34, 2.939, 5.157], [7.462, 1.465, 7.499], [8.484, 7.87, 14.31], [3.728, 0.524, 10.304], [4.424, 3.554, 11.81], [8.788, 5.449, 10.91], [5.925, 9.537, 15.84], [3.541, 6.37, 6.91], [8.438, 3.956, 7.241], [7.804, 0.091, 9.977], [2.795, 9.296, 5.587], [7.253, 2.863, 11.176], [5.598, 9.187, 6.167], [7.465, 9.362, 12.272], [0.24, 7.899, 5.721], [0.568, 9.896, 11.459], [7.746, 3.344, 21.658], [10.357, 1.237, 15.644], [2.042, 3.189, 19.655], [2.361, 10.108, 15.236], [7.746, 10.346, 21.658], [3.907, 1.591, 22.155], [1.084, 7.816, 19.251], [1.242, 6.84, 23.25], [7.79, 1.593, 23.615], [10.274, 6.842, 21.856], [10.273, 3.342, 21.858], [4.884, 6.596, 16.72], [2.537, 5.09, 23.626], [1.242, 3.34, 23.251], [6.542, 2.289, 18.532], [4.869, 8.667, 16.686], [6.508, 4.759, 19.539], [7.789, 5.092, 23.613], [6.497, 3.339, 23.245], [6.573, 8.967, 19.563], [9.16, 5.091, 22.143], [4.971, 3.582, 18.843], [2.927, 6.769, 19.387], [8.156, 10.155, 19.484], [0.096, 1.59, 23.671], [1.203, 4.356, 15.675], [9.712, 0.158, 11.894], [5.35, 1.589, 23.676], [3.908, 2.045, 19.92], [3.717, 4.882, 20.014], [1.243, 10.339, 23.251], [0.095, 5.092, 23.672], [2.496, 6.844, 21.669], [10.377, 8.599, 16.11], [10.226, 6.395, 18.935], [0.999, 1.567, 19.874], [3.182, 4.059, 16.031], [10.272, 10.34, 21.86], [2.038, 10.23, 18.123], [9.97, 6.127, 16.863], [5.02, 10.34, 21.863], [6.496, 6.839, 23.244], [2.537, 1.594, 23.627], [5.349, 8.589, 23.676], [6.802, 6.906, 19.679], [9.16, 1.591, 22.143], [8.704, 1.538, 20.065], [2.495, 3.345, 21.668], [7.747, 6.844, 21.658], [8.067, 3.381, 19.447], [2.866, 6.474, 17.399], [2.537, 8.593, 23.625], [3.909, 8.59, 22.153], [9.84, 10.382, 18.231], [0.832, 10.076, 19.637], [5.349, 5.09, 23.676], [7.789, 8.592, 23.612], [8.262, 7.217, 18.384], [0.81, 10.276, 16.481], [8.521, 7.743, 16.349], [0.095, 8.589, 23.673], [5.02, 3.34, 21.863], [9.165, 3.454, 17.786], [6.497, 10.339, 23.245], [9.16, 8.59, 22.142], [9.033, 5.176, 20.056], [2.985, 3.232, 17.854], [6.828, 6.598, 16.064], [5.021, 6.839, 21.861], [3.907, 5.09, 22.154], [2.495, 10.346, 21.669], [1.163, 5.059, 19.282], [3.81, 5.886, 15.094], [3.154, 2.446, 14.92], [5.081, 6.773, 18.726], [5.36, 0.566, 15.745], [9.645, 4.846, 9.672], [0.686, 2.58, 13.97], [1.47, 6.907, 15.33], [3.629, 8.504, 20.088], [9.402, 8.81, 20.134], [9.941, 4.317, 16.349], [4.208, 6.658, 12.784], [5.042, 4.443, 16.969], [4.434, 10.27, 18.778], [7.062, 4.988, 14.21], [8.123, 1.687, 16.323], [3.746, 0.7, 14.772], [8.964, 3.697, 14.939]]}, "run_times": ["melt and quench of 2 cells with the learned potential PET-MAD, 64 runs (161 atoms): 2,079 to 7,228 s each on 4 vCPUs (AMD EPYC, Intel Xeon).", "r²SCAN relaxation, 128 runs (161 atoms): 100 to 903 s each on 16 vCPUs (AMD EPYC, Intel Xeon).", "HSE06 single point, 4 runs (161 atoms): 386 to 603 s each on 16 vCPUs (AMD EPYC)."]}